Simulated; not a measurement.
{"formula": "HoNiGa4", "space_group": "Cmcm", "property": "plasma frequency and Fermi velocity", "method": {"name": "r²SCAN", "program": "Our DFT code and BoltzTraP2 26.3.1", "known_error": "In our tests on 28 metals, its plasma frequencies missed the measured ones by 13% in the median and were mostly too high, most of all in the magnets Fe and FeSn, at 1.7 and 2.6 times the measured."}, "notes": ["BoltzTraP2 interpolated the bands from 1224 irreducible k-points. The sums over the Fermi surface are at 300 K, without spin–orbit coupling. The plasma frequency is Drude's, unscreened. All electrons are taken to have one mean free path λ, which isn't calculated. Correlations that make electrons heavier are left out.", "The remaining notes are on the crystal's structure and ground state.", "Ho is calculated as trivalent, with its 4f electrons held in the core, so their moment and levels are left out. Its PAW file is pslibrary's, regenerated with an added f projector that was set by agreement with VASP."], "values": {"plasma_frequency_eV": 4.83, "rms_fermi_velocity_1e5_m_per_s": 7.09, "resistivity_times_mean_free_path_1e-16_ohm_m2": 16.1, "lowest_plasma_frequency_eV": 3.62, "highest_plasma_frequency_eV": 5.57, "resistivity_times_mean_free_path_along_best_axis_1e-16_ohm_m2": 12.8, "resistivity_times_mean_free_path_along_worst_axis_1e-16_ohm_m2": 25.5}, "structure": {"cell": {"a": 4.046, "b": 15.08, "c": 6.528}, "sites": [["Ho", "4c", 0, 0.3803, 0.25], ["Ni", "4c", 0, 0.7244, 0.25], ["Ga", "4a", 0, 0, 0], ["Ga", "4c", 0, 0.5707, 0.25], ["Ga", "8f", 0, 0.1856, 0.0519]], "relaxed_in": "r²SCAN", "starting_structure": "a measured one from the Crystallography Open Database"}, "ground_state": {"method": "r²SCAN", "program": "our DFT code", "energy_above_hull_meV_per_atom": 0, "magnetic_order_without_4f_moments": "none"}, "notes_on_the_results": {"notes": ["The plasma frequency is 5.57 eV along a, 5.08 along c and 3.62 along b, with a root mean square of 4.83. On their own k-mesh, these sums have 0.29 states per eV and atom at the Fermi level.", "The resistivity times λ is 12.8 × 10⁻¹⁶ Ω m² along a, 14.6 along c and 25.5 along b, with a harmonic mean of 16.1."]}, "run_times": {"this_property": ["Our DFT code, r²SCAN single point with band energies, 7 runs (12 atoms, 240 k-points): from 12 s (bands at 80 k-points) to 35 s (bands at 1,224 k-points) on 16 vCPUs (AMD EPYC), summing to 2.6 min.", "BoltzTraP2, band interpolation and Boltzmann transport, 4 runs (12 atoms): from 5 s (6 bands, 80 irreducible k-points) to 10 s (7 bands, 1,224 irreducible k-points) on 4 vCPUs (AMD EPYC), summing to 29 s.", "Together these used 44 vCPU-minutes."]}}